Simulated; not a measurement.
{"formula": "WSe2", "space_group": "R3m", "property": "band gap", "method": {"name": "HSE06, without phonons or spin–orbit coupling, but for the values that name the coupling", "program": "dft", "known_error": "In our tests on 150 semiconductors to which it gave 1 to 4 eV, HSE06 missed the measured gap by 0.3 eV on average, and was up to about 1 eV too narrow in ionic ones."}, "notes": ["HSE06's band edges were sought on its k-mesh, at points where the ground state's bands lie at or near their edges, and where its own levels pointed to a narrower gap. So a place that symmetry doesn't fix is usually taken from those bands, and is only rough.", "The change that spin–orbit coupling makes to the gap is from HSE06 made self-consistent with it.", "In our tests on 16 gaps under 4 eV, HSE06 with the coupling was 0.2 eV narrower than measured on average, and it can be 1 eV narrower in an ionic crystal.", "Coordinates of k are in the reciprocal axes of the conventional cell."], "structure": {"cell": {"a": 3.302, "c": 19.743}, "sites": [["W", "3a", 0, 0, 0], ["Se", "3a", 0, 0, 0.2491], ["Se", "3a", 0, 0, 0.4177]], "relaxed_in": "r²SCAN+rVV10", "starting_structure": "a calculated one from the Alexandria database"}, "values": {"band_gap_eV": 1.54, "gap_type": "indirect", "valence_top_at": "zone-boundary point k = (0, 0, 1.5)", "conduction_bottom_at": "near k = (0.18, 0.18, 0)", "least_direct_gap_eV": 2.03, "least_direct_gap_at": "near k = (0.33, 0.33, 0)", "band_gap_with_spin_orbit_eV": 1.36, "least_direct_gap_with_spin_orbit_eV": 1.69}, "measured": ["Measured on WSe2 (P63/mmc): band gap 1.2 eV (indirect).", "Measured on WSe2 (phase not stated): band gap 1.2 eV (indirect, bulk, p-type).", "Measured on WSe2 (2H): band gap 1.2 eV (bulk).", "Measured on WSe2 (P63/mmc): smallest direct gap 1.69 eV (as the energy of the A exciton, extrapolated to 0 K, by reflectance contrast spectroscopy, on a flake 20 nm thick).", "Measured on WSe2 (2H, P63/mmc): smallest direct gap 1.71 eV (77 K, A exciton transition energy, exciton binding not added).", "Measured on WSe2 (2H, P63/mmc): smallest direct gap 1.78 eV (single crystal, 117 K, A exciton series limit, n = 2 to 5, thickness above 200 nm, exciton absorption series)."], "ground_state": {"method": "r²SCAN+rVV10", "program": "dft", "energy_above_hull_meV_per_atom": 0, "band_gap_eV": 1.16, "band_gap_with_spin_orbit_eV": 1.01, "magnetic_order": "none"}, "run_times": {"this_property": ["HSE06 single point with band energies, 2 runs (3 atoms): 6 s (50 k-points, bands at 3 k-points) and 50 s (256 k-points, bands at 4 k-points) on 16 vCPUs (AMD EPYC).", "HSE06+SOC single point with band energies (3 atoms, 50 k-points, bands at 3 k-points): 34 s on 16 vCPUs (AMD EPYC).", "Together these used 24 vCPU-minutes."]}}